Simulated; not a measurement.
{"formula": "Na2CrO4·4H2O", "space_group": "P2_1/c", "property": "orbital make-up of the electronic states", "method": {"name": "r²SCAN, with Löwdin's projections of the states", "program": "our DFT code", "known_error": "In our tests on 61 crystals, our DFT code and VASP agreed within 0.05 eV on a centre and 1 point on a share nine times in ten, but another choice of orbitals often changes a share by 10 to 60% of itself, and typically moves a centre by 0.1 eV, or by 0.3 for an early metal's d and 0.7 for a metal's p."}, "notes": ["Our DFT code projects the states on free atoms' orbitals, made orthogonal by Löwdin's method, and our own script averages over energy, so counts and shares are approximate.", "A shell's centre is the mean energy of the middle 80% of its filled states, over all its element's atoms, and its marks are the means around their 10% and 90% points. Its count includes its share of the bonds, so a formally empty shell has one too.", "What a shell has below the lowest energy that is counted, as in the 2s bands of N, O and F, is left out, so its count can be short.", "Energies are from the valence-band top, and states are counted down to −12 eV. A shell may have gaps between its marks, so its centre is a mean and needn't be a level. Weight in a distant band can pull a mark far out, and the centre too.", "The shares of the highest filled and the lowest empty state are means over any states that are degenerate with them. Those within 0.3 eV can differ, since a flatter band nearby can outweigh that state.", "The rest of the states lies in shells that aren't named, such as most elements' outer s, or in no orbital, as between the atoms. Most metals' empty p shells aren't projected on, so their neighbours' counts and shares take in part of that weight.", "The remaining notes are on the crystal's structure and ground state.", "In a chromate or an alkali metal's vanadate, the gap in r²SCAN can be too wide, as four were by 15 to 23% in our tests."], "structure": {"cell": {"a": 6.145, "b": 11.049, "c": 12.09, "beta": 104.83}, "sites": [["Na", "4e", 0.0218, 0.1777, 0.389], ["Na", "4e", 0.2509, 0.0731, 0.0028], ["Cr", "4e", 0.2367, 0.6017, 0.761], ["O", "4e", 0.1236, 0.5704, 0.6272], ["O", "4e", 0.1461, 0.2435, 0.5806], ["O", "4e", 0.1541, 0.5076, 0.8455], ["O", "4e", 0.1622, 0.7396, 0.7878], ["O", "4e", 0.3001, 0.5939, 0.0671], ["O", "4e", 0.3653, 0.2293, 0.888], ["O", "4e", 0.3839, 0.5558, 0.3781], ["O", "4e", 0.4829, 0.0946, 0.7129], ["H", "4e", 0.0369, 0.2443, 0.6269], ["H", "4e", 0.2511, 0.5628, 0.9888], ["H", "4e", 0.2716, 0.1956, 0.6252], ["H", "4e", 0.3064, 0.6306, 0.3473], ["H", "4e", 0.3673, 0.5247, 0.1143], ["H", "4e", 0.4006, 0.188, 0.8236], ["H", "4e", 0.4005, 0.5098, 0.312], ["H", "4e", 0.484, 0.2096, 0.4106]], "relaxed_in": "r²SCAN", "starting_structure": "a calculated one from the Materials Project"}, "values": {"filled_shells": {"Cr 3d": {"electrons_per_atom": 3.9, "centre_eV": -3.1, "lower_mark_eV": -3.8, "upper_mark_eV": -2.5}, "O 2p": {"electrons_per_atom": 4.9, "centre_eV": -2.12, "lower_mark_eV": -5.9, "upper_mark_eV": -0.2}, "H 1s": {"electrons_per_atom": 0.4, "centre_eV": -6.05, "lower_mark_eV": -6.7, "upper_mark_eV": -3.4}}, "shares_within_0.3_eV_of_the_valence_band_top_percent": {"O 2p": 99, "the rest": 1}, "shares_within_0.3_eV_of_the_conduction_band_bottom_percent": {"Cr 3d": 53, "O 2p": 40, "H 1s": 2, "the rest": 5}, "shares_of_the_highest_filled_state_percent": {"O 2p": 99, "the rest": 1}, "shares_of_the_lowest_empty_state_percent": {"Cr 3d": 54, "O 2p": 37, "H 1s": 3, "the rest": 6}}, "ground_state": {"method": "r²SCAN", "program": "our DFT code", "energy_above_hull_meV_per_atom": 0, "magnetic_order": "none"}, "run_times": {"this_property": ["Our DFT code, r²SCAN single point with density of states (76 atoms, 45 k-points, 250-point k-mesh for the density of states): 3.4 min on 16 vCPUs (Intel Xeon)."]}}